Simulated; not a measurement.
{"formula": "Ca3YGa4", "space_group": "P4/mmm", "property": "relaxed structure and formation energy", "method": {"name": "r²SCAN", "program": "dft", "known_error": "On alloys and other crystals with few anions or none in our tests, it missed measured formation enthalpies by 0.05 eV per atom and volumes by 1.5% on average. Its competing phases and elements may have used any of our builds. Put on one zero, their energies agreed within 0.13 meV per atom in nine of ten, but about one magnetic run in fifty ended in another state."}, "notes": ["A learned potential took the relaxation's first steps, and DFT finished it. No distortion of lower symmetry was looked for, except any that an order of spins or orbitals brings, so the crystal may be unstable against one.", "The hull is built from a list of measured and predicted phases of these elements, in the same method. Most of those were relaxed by a learned potential and then loosely by DFT, which in a few left the potential's cell as it was.", "In our tests the cohesive energies of 22 transition metals missed by 0.4 eV per atom on average, and a compound carries its elements' errors in proportion.", "The states at the Fermi level are averaged over about 0.1 eV.", "A label such as Ca1 counts that element's sites, in the structure's order.", "The formation energy is relative to fcc Ca, hcp Y (ferromagnetic in r²SCAN, unlike the real metal; the moments lower that metal by about 40 meV per Y atom) and α-Ga.", "Our list of phases has no other structure of this formula, so none was compared."], "structure": {"cell": {"a": 3.616, "c": 14.585}, "sites": [["Ca", "1a", 0, 0, 0], ["Ca", "2g", 0, 0, 0.2526], ["Y", "1b", 0, 0, 0.5], ["Ga", "2h", 0.5, 0.5, 0.1274], ["Ga", "2h", 0.5, 0.5, 0.3811]], "relaxed_in": "r²SCAN", "before_relaxation": {"source": "a calculated one from the Alexandria database", "space_group": "P4/mmm", "cell": {"a": 3.629, "c": 14.739}, "sites": [["Ca", "1a", 0, 0, 0], ["Ca", "2g", 0, 0, 0.2519], ["Y", "1b", 0, 0, 0.5], ["Ga", "2h", 0.5, 0.5, 0.1268], ["Ga", "2h", 0.5, 0.5, 0.3802]]}}, "values": {"formation_energy_eV_per_atom": -0.523, "energy_above_hull_meV_per_atom": 69, "cohesive_energy_eV_per_atom": 3.24, "band_gap_eV": 0.0, "states_at_fermi_level_per_eV_per_atom": 0.47, "unenhanced_sommerfeld_coefficient_mJ_per_K2_per_mol_of_atoms": 1.12, "density_g_per_cm3": 4.25, "volume_Å3_per_atom": 23.84, "magnetic_order": "none", "dimensions_of_bonding": 3, "is_polar": false, "nearest_neighbours_Å": {"Y–Ga": 3.09, "Ca–Ga": 3.14}, "neighbours": {"Ca1": "8 Ga at 3.16 Å and 6 Ca (4 at 3.62 and 2 at 3.68 Å)", "Ca2": "8 Ga (4 at 3.14 and 4 at 3.17 Å), 1 Y at 3.61 Å and 5 Ca (4 at 3.62 and 1 at 3.68 Å)", "Y": "8 Ga at 3.09 Å, 2 Ca at 3.61 Å and 4 Y at 3.62 Å", "Ga1": "8 Ca (4 at 3.14 and 4 at 3.16 Å)", "Ga2": "4 Y at 3.09 Å and 4 Ca at 3.17 Å"}, "shortest_distances_of_other_pairs_Å": {"Ga–Ga": 3.47}, "lowest_mixture_of_other_formulas": [{"formula": "Ca8Ga7", "space_group": "P2_13", "share_of_atoms": 0.625, "formation_energy_eV_per_atom": -0.519, "structure_is_by_analogy": true}, {"formula": "CaYGa3", "space_group": "Cmcm", "share_of_atoms": 0.208, "formation_energy_eV_per_atom": -0.676, "structure_is_from": "Alexandria"}, {"formula": "YGa", "space_group": "Cmcm", "share_of_atoms": 0.167, "formation_energy_eV_per_atom": -0.764, "structure_is_from": "the Materials Project"}], "energy_above_that_mixture_meV_per_atom": 69}, "notes_on_the_results": {"notes": ["No moments survive from a start with parallel spins. The first, coarse run had moments, which died in the relaxation."]}, "run_times": {"relaxation_and_ground_state": ["The learned potential PET-MAD, first guess at the structure, which DFT may not use (8 atoms): 9 s on 4 vCPUs (Intel Xeon).", "r²SCAN single point, 4 runs (8 atoms): from 10 s (196 k-points, light settings) to 15 s (484 k-points) on 4 vCPUs (AMD EPYC), summing to 52 s.", "r²SCAN relaxation, 3 runs (8 atoms, 5 steps): from 11 s (484 k-points) to 19 s (200 k-points, spin-polarised) on 16 vCPUs (AMD EPYC), summing to 48 s.", "r²SCAN single point with band energies (8 atoms, 256 k-points, bands at 130 k-points): 7 s on 16 vCPUs (AMD EPYC).", "Together these used 19 vCPU-minutes."]}}